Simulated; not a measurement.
{"formula": "Y2RuZn4", "space_group": "P4/nmm", "property": "surface energy and work function", "of": {"face": "(1 1 0)", "termination": "half a plane of YZn2, with Zn at 1.82 Å beneath it as cut"}, "method": {"name": "r²SCAN on a slab", "program": "dft", "known_error": "In our r²SCAN tests, work functions were 0.2 eV too low on average and up to 0.7 (37 faces of 16 crystals), and five elements' mean surface energies within 21% of measurement; compounds' are untested."}, "notes": ["The surface stress is rough: in our test on one face of a metal, it went from 0.8 to 1.9 N/m with the mesh and the thickness.", "The cut leaves half of one plane on each side, and a face that ends in a whole plane can have very different values.", "The cut breaks 31.0 Y–Zn (2.96 to 3.32 Å), 7.7 Ru–Zn (2.74 Å), 7.7 Y–Y (3.66 Å) and 7.7 Zn–Zn (2.57 Å) bonds per nm², for the two new faces together.", "The slab is bare and stoichiometric. A learned potential (PET-OMat) chose its cut and starting positions, from which r²SCAN relaxed it. A reconstruction may have been missed, and no other thickness was tried."], "caution": "Some of these results are doubtful; see the notes after them.", "structure": {"origin_choice": 2, "cell": {"a": 6.907, "c": 5.285}, "sites": [["Y", "2a", 0.75, 0.25, 0], ["Y", "2c", 0.25, 0.25, 0.2298], ["Ru", "2b", 0.75, 0.25, 0.5], ["Zn", "8j", 0.0636, 0.0636, 0.7051]], "relaxed_in": "r²SCAN", "starting_structure": "a calculated one, made by putting other elements into a structure from the Materials Project or the Crystallography Open Database and relaxing it with the learned potential PET-OMat", "slab": {"atoms": 42, "thickness_A": 14.7, "surface_cell": {"a": 5.28, "b": 9.77, "gamma": 90.0}}}, "values": {"surface_energy_J_per_m2": 1.51, "work_function_eV": 3.06, "tensile_surface_stress_averaged_over_directions_N_per_m": 0.7, "outer_atoms_move_out_from_slab_middle_A": {"Y": -0.01, "Zn": {"least": -0.51, "greatest": -0.2}}}, "ground_state": {"method": "r²SCAN", "program": "dft", "energy_above_hull_meV_per_atom": 0, "magnetic_order": "none"}, "notes_on_the_results": {"notes": ["Relaxing forms new Zn–Zn bonds of 2.50 Å in place of severed ones.", "It moves Zn atoms by up to 2.5 Å, so the values are of a face that has rearranged, and may no longer end as it was cut.", "Another cut of this face gives 1.4 J/m², as the mean of its two sides."]}, "run_times": {"this_property": ["The learned potential PET-OMat, first guess at the structure, which DFT may not use (14 atoms): 12 s on 4 vCPUs (AMD EPYC).", "The learned potential PET-OMat, screening and relaxations of candidate slabs, 3 runs (at most 112 atoms): from 56 s (1 face) to 4.8 min (14 faces) on 16 vCPUs, summing to 7.1 min.", "r²SCAN relaxation in a fixed cell, 5 runs (cell with vacuum): from 30 s (28 atoms, 42 k-points, 6 steps) to 3.0 min (42 atoms, 28 k-points, 6 steps) on 16 vCPUs, summing to 6.6 min.", "r²SCAN single point, 9 runs: from 16 s (14 atoms, 832 k-points) to 3.3 min (42 atoms, 66 k-points, cell with vacuum) on 16 vCPUs, summing to 9.8 min.", "Together these used 6.3 vCPU-hours.", "These runs were for 5 cuts of its faces together."]}}